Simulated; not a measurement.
{"formula": "Pr2O2Se", "space_group": "P-3m1", "property": "band gap under pressure", "method": {"name": "r²SCAN, from cells of slightly less and more volume with the shape and atoms relaxed, at 0 K", "program": "our DFT code", "known_error": "In our tests of r²SCAN on nine mostly stiff crystals without moments, the gap's dE/d ln V was on average 1.0 eV from the measured one and its dE/dP 7 meV per GPa, though a soft crystal's error per GPa can be many times that; none of those tests used our PAW files with 4f in the core."}, "notes": ["With 4f held in the core, the band edges are those of the other electrons, and the real crystal may have a 4f level between them.", "The remaining notes are on the crystal's structure and ground state.", "Pr is calculated as trivalent, with its 4f electrons held in the core, so their moment and levels are left out. Its PAW file is pslibrary's, regenerated with an added f projector that was set by agreement with VASP.", "Pr's filled 4f level can really lie above the anions' bands, and narrow the gap greatly.", "The gap in r²SCAN is usually too narrow, unless a real 4f level lies inside it."], "caution": "The crystal's structure or ground state is in some doubt; see the notes after the results.", "values": {"gap_slope_with_pressure_meV_per_GPa": 16.5, "gap_slope_with_log_volume_eV": -1.73, "least_direct_gap_slope_with_log_volume_eV": -3.32, "hydrostatic_bulk_modulus_GPa": 105}, "structure": {"cell": {"a": 4.047, "c": 7.104}, "sites": [["Pr", "2d", "1/3", "2/3", 0.288], ["O", "2d", "1/3", "2/3", 0.6256], ["Se", "1a", 0, 0, 0]], "relaxed_in": "r²SCAN", "starting_structure": "a measured one from the Crystallography Open Database"}, "ground_state": {"method": "r²SCAN", "program": "our DFT code", "energy_above_hull_meV_per_atom": 0, "band_gap_eV": 2.53, "magnetic_order_without_4f_moments": "none"}, "notes_on_the_results": {"notes": ["With 2% less and more volume (steps of 0.02 in ln V), and the shape and atoms relaxed, the pressure changes by +2.19 and −2.00 GPa, which is a bulk modulus of 105 GPa. Each 1% of volume changes a by 0.33% and c by 0.34%.", "The r²SCAN gap changes by +33 meV when squeezed and by −37 meV when stretched, so dE/d ln V is −1.73 eV and dE/dP is 16.5 meV per GPa.", "The least direct gap changes by +64 meV when squeezed and by −69 meV when stretched, so its dE/d ln V is −3.32 eV and its dE/dP is 31.7 meV per GPa.", "The remaining notes are on the crystal's structure and ground state.", "Learned potentials relaxed some other structures of this formula and put them higher, and DFT didn't calculate them, so one may still be lower."]}, "run_times": {"this_property": ["Our DFT code, r²SCAN relaxation in a fixed cell, 5 runs (5 atoms, 450 k-points): from 10 s (2 steps) to 17 s (4 steps) on 4 vCPUs (AMD EPYC), summing to 67 s.", "Our DFT code, r²SCAN single point with band energies, 3 runs (5 atoms, 144 k-points, bands at 47 k-points): 6 to 7 s each on 4 vCPUs (AMD EPYC), summing to 19 s.", "Together these used 5.7 vCPU-minutes."]}}